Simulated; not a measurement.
{"title": "Selective deposition: binding and first reactions of Hf(OiPr)₄ [tetraisopropoxohafnium] on amorphous Al₂O₃ with 7.2 OH per nm²", "notation": "A star marks what is bound to the surface. OiPr is isopropoxo.", "series": [{"series": "Selective deposition: Hf(OiPr)₄ [tetraisopropoxohafnium] on each surface", "what_changes": "the surface"}, {"series": "Selective deposition: each precursor on amorphous Al₂O₃ with 7.2 OH per nm²", "what_changes": "the precursor"}], "method": {"slab": "The slab was cut from a glass that the learned potential PET-MAD-S 1.6 quenched from the melt, and that r²SCAN+rVV10 relaxed to zero stress. Its lower part is held, and carries three split water molecules. That potential placed the water, and annealed the slab, and r²SCAN+rVV10 then chose among several forms. The cell holds 2 copies of that patch, and the counts and areas in its description are for one. For this record DFT relaxed all but the 104 held atoms of the slab's 222 (Al₇₂H₂₈O₁₂₂), in a periodic cell of 14.95 by 14.84 Å at 92° (2.22 nm²) that is 35 Å high.", "dft": "Plane-wave PAW DFT, with a cutoff of 540 eV (around which the plane waves fade out), the Γ point alone, Gaussian smearing of 0.01 eV and a dipole correction. Each gas is one molecule in a box, at the same cutoff. Structures were converged on r²SCAN+rVV10's own forces, to 0.03 eV/Å unless a doubt says otherwise, by our optimiser, in which a learned potential only chooses the next point. Each energy is then a single point with a search for lower electronic states, magnetic ones included. The values in HSE06-D3(BJ), optB88-vdW, rev-vdW-DF2 and ωB97M-V are such single points on r²SCAN+rVV10's structures, and not those methods' own minima or saddles.", "search_for_poses": "Poses of the whole molecule were proposed by the learned potential PET-MAD-S 1.6.0 and another learned potential, from 240 starts and by brief heating. DFT relaxed 7 of the lowest. The bound state is the lowest that stayed whole, of those and of the reactions' own starts, and a lower one may exist.", "search_for_reactions": "The sorts of reaction were chosen by rule, from the molecule's groups and the face's sites. Each was searched with the potential PET-MAD (PET-MAD-S 1.6, learned from r²SCAN without spin), with D3(BJ) added, from many docked starts at a few sites of each kind and from the lowest poses, by climbing from half-made bonds and by driving them. A second search with a learned potential proposed further paths. DFT followed the likeliest paths of the likeliest sorts, going by their tops and by how firmly their products are held. A product is its own path's, and a lower one may lie at another site. A saddle has a negative curvature in DFT, and was followed down on both sides. No barrier was searched for between the gas, the bound state and a path's own start, unless its outcome or doubts say so. A lower path, or another reaction altogether, may exist.", "warnings": "The optimiser's points go through the program's interface for dynamics, which can warn of a trajectory's energy whenever the search jumps to an unrelated structure. A real change of electronic state at a given structure shows against its single point, and is then listed as a doubt.", "states": "All of these are r²SCAN+rVV10's, unless a key names another method. An atom's number is its place in the cell, and a bonded neighbour is any atom within about 1.3 times the sum of the covalent radii, which at a saddle can be a mere contact. Energies count from the surface before the step, with any arriving gas far away. An imaginary wavenumber is from DFT's curvature along a direction that the optimiser's model gave, so its size is a lower limit. A slab's gap and edges are those of the whole thin slab at its k-points, surface states and underside included, so they aren't the material's own. Where a molecule has no bound empty level, its LUMO is a state of its box. The dipole is the whole cell's, and is positive where its positive end is on top. Lists of vibrations hold the other atoms still, and so can give a smaller imaginary one. Positions are those of the molecule and the atoms that hold it, with the vacuum along +z."}, "known_errors": ["This method's transition states missed our check against measurements: r²SCAN+rVV10 put 18 of 19, mostly of small molecules on silicon and metals, lower against the gas than experiments do, and was off by 0.38 eV on average (76% of their mean size, or 3.7 decades in a rate at 250 °C), and rev-vdW-DF2 by 0.30 eV (59%). A second check judged r²SCAN+rVV10's mean errors by pass marks that we fixed beforehand. Its measurements are mostly of small molecules, and its desorptions mostly of weakly bound ones, near 200 K. The 55 free-energy barriers to desorption from metals were 22% off, mostly too high, which passes, but is no better than guessing one value for all (rev-vdW-DF2 was 30% off, mostly too low, and misses). Without Au and Ag r²SCAN+rVV10's error is 32%, which would miss. The 31 on bare oxides and graphite were 18% off, which passes (rev-vdW-DF2 was 29% off, and misses). The 20 prefactors of desorption were 1.5 decades off, mostly too high, which only just passes, but is no better than guessing one value for all. The 16 free-energy barriers to a first reaction on metals were 26% off, mostly too low, which misses (rev-vdW-DF2 was 26% off, mostly too low, and misses). The 14 free-energy barriers to a layer's decomposition on metals were 51% off, mostly too high, which misses, and is no better than guessing one value for all (rev-vdW-DF2 was 50% off, and misses). The worst was four times too high, in a perfect layer that left its fragments no free site, and 3 more layers gave no value. The 10 chances that a precursor reacts at a collision were 4.2 decades off, too high in 8, which misses, and is no better than guessing one value for all (rev-vdW-DF2 was 4.0 decades off, too high in 8, and misses). About half of those references are our estimates from the dose that saturates a face, whereas the calculation is for its best site. The 12 chances that H₂ or CH₄ reacts at a collision with a metal were 1.6 decades off, too high in 12, which passes (rev-vdW-DF2 was 1.0 decades off, too high in 10, and passes). The 43 full layers' densities were 27% off, which misses. On metals the outcome was right for 42 of 43 molecules that react on heating, and 18 of 27 that leave whole, which misses. Another 5 of its slowest cases hadn't ended. No rate was checked for a precursor of Mo, Ru or Hf, on a native oxide, or for any precursor on a layer.", "In r²SCAN+rVV10, 39 bound states moved by 0.02 eV on average (1% of the binding), and by 0.2 eV at most. The tops of 34 fastest reactions moved by 0.11 eV (11% of the barrier): four were lower by 0.1 to 0.5 eV, and three were higher, the worst by 0.8 and 1.2 eV. Once a slower reaction's top fell by 0.5 eV, which made it the fastest. Both searches share their potentials and their rules for sites, so they can miss the same path.", "Outside the rates, energies are electronic ones, extrapolated to no smearing, with no zero-point, thermal or entropy terms and no spin–orbit coupling. They hold for this slab and coverage, and the slab's size wasn't varied for this case.", "The face is one ideal slab, without steps, defects or impurities other than any that its description names, and it carries one such molecule in each cell.", "These are calculated steps on ideal slabs, and no forecast of whether or where a film grows, even where the methods agree. A rule that we built on such steps called 22 of 50 published cases of selective deposition rightly (44%), where always saying “no selectivity” gets 25.", "The Al₂O₃ slab isn't in its lowest form. The values here count from the slab as it was prepared, unless they say otherwise."], "doubts": ["This is one patch of 1.1 nm² of one glass, whose sites differ from each other and from other patches'.", "Some of these results are doubtful; see the notes after them."], "binding": {"value": {"quantity": "adsorption energy, which is negative where it binds. With its sign turned it's the barrier to desorption, if none lies in the way of adsorption", "eV": {"r²SCAN+rVV10": -2.81, "HSE06-D3(BJ)": -2.76, "optB88-vdW": -2.82, "rev-vdW-DF2": -2.32, "ωB97M-V": -2.98}, "agreement": "The slab's 5 methods with dispersion agree on the sign, and span 0.66 eV, or 23% of r²SCAN+rVV10's value."}, "relaxed_poses_above_the_lowest_in_r²SCAN+rVV10_eV": "0.00, 0.02, 0.09, 0.10, 0.49, 0.71 (it reacted), 0.76. These are the relaxations' own energies, before any search for a lower magnetic state.", "held_by": "1 bond between its O and the face's Al and 3 bonds between its Hf and the face's O", "shortest_distances_Å": {"its O to the face's Al": 1.83, "its Hf to the face's O": 2.35}, "its_most_stretched_bond": "Hf–O, by 18%", "states": {"the surface alone": {"bonded_neighbours_Å": {"Al177": "O179 1.82, O161 1.85, O141 1.85, O111 1.88, O155 1.93", "O211": "H214 0.96, Al149 1.71"}, "bader_charges_e": {"Al177": 2.59, "O211": -1.44}, "gap_eV": {"r²SCAN+rVV10": 4.59, "HSE06-D3(BJ)": 5.68}, "band_edges_from_the_vacuum_eV": {"r²SCAN+rVV10": {"highest_filled": -6.72, "lowest_empty": -2.13}, "HSE06-D3(BJ)": {"highest_filled": -7.6, "lowest_empty": -1.92}}, "dipole_e_Å": -0.48}, "the free molecule": {"bonded_neighbours_Å": {"Hf223": "O238 1.92, O249 1.92, O260 1.92, O227 1.92", "O238": "C236 1.40, Hf223 1.92"}, "bader_charges_e": {"Hf223": 2.64, "O238": -1.27}, "homo_lumo_gap_eV": {"r²SCAN+rVV10": 5.94, "HSE06-D3(BJ)": 6.44}}, "the bound molecule": {"bonded_neighbours_Å": {"Al177": "O179 1.81, O238 1.83, O161 1.86, O155 1.93, O141 1.94, O111 2.28", "O211": "H214 0.96, Al149 1.76, Hf223 2.35", "Hf223": "O249 1.93, O260 1.97, O227 2.00, O238 2.27, O211 2.35, O141 2.40, O179 2.66", "O238": "C236 1.43, Al177 1.83, Hf223 2.27"}, "bader_charges_e": {"Al177": 2.6, "O211": -1.42, "Hf223": 2.72, "O238": -1.38, "sum over the atoms from the gas": -0.09}, "gap_eV": {"r²SCAN+rVV10": 3.55, "HSE06-D3(BJ)": 4.53}, "dipole_e_Å": -0.31}}, "vibrations": {"method": "r²SCAN+rVV10, harmonic, with imaginary wavenumbers written as negative", "moving_atoms": "C12H31HfO9", "zero_point_energy_less_the_reactants_eV": 0.11, "wavenumbers_per_cm": [3902, 3179, 3117, 3115, 3110, 3108, 3098, 3098, 3096, 3095, 3093, 3092, 3090, 3089, 3084, 3080, 3073, 3064, 3021, 3017, 3015, 3011, 3010, 3010, 2995, 2993, 2968, 2945, 2939, 2930, 2784, 1503, 1502, 1501, 1494, 1489, 1487, 1484, 1479, 1478, 1475, 1475, 1473, 1471, 1470, 1467, 1461, 1397, 1392, 1390, 1388, 1387, 1383, 1375, 1372, 1371, 1369, 1368, 1364, 1359, 1351, 1350, 1348, 1340, 1203, 1193, 1181, 1176, 1171, 1158, 1154, 1148, 1144, 1139, 1135, 1133, 1128, 1041, 1028, 1005, 992, 986, 934, 927, 927, 926, 925, 922, 914, 912, 905, 855, 849, 845, 843, 800, 789, 712, 655, 613, 588, 581, 552, 546, 536, 508, 488, 477, 458, 455, 452, 443, 442, 430, 429, 416, 410, 403, 378, 361, 355, 343, 327, 317, 310, 294, 289, 284, 274, 271, 269, 263, 260, 257, 242, 234, 221, 211, 200, 180, 170, 133, 126, 120, 107, 104, 96, 89, 82, 82, 71, 68, 63, 55, 48, 48, 41, 36, 27]}, "positions_Å": "O111 5.01 11.93 13.49; O141 5.31 11.09 15.95; Al149 2.16 13.92 15.71; O155 7.34 12.63 14.88; O161 5.93 14.69 14.91; Al177 5.54 12.95 15.47; O179 3.73 13.06 15.44; O211 2.00 13.11 17.27; H214 1.49 13.38 18.03; Hf223 3.86 11.75 17.74; C224 5.66 8.36 19.49; C225 5.20 9.79 19.74; C226 6.06 10.47 20.80; O227 5.22 10.52 18.54; H228 5.53 7.74 20.37; H229 6.73 8.34 19.24; H230 5.10 7.91 18.66; H231 4.17 9.75 20.13; H232 7.10 10.51 20.47; H233 6.02 9.93 21.75; H234 5.71 11.49 20.96; C235 5.93 14.46 19.31; C236 6.51 13.94 18.01; C237 7.70 13.03 18.25; O238 5.50 13.25 17.28; H239 5.03 15.05 19.13; H240 6.66 15.10 19.82; H241 5.68 13.63 19.96; H242 6.82 14.80 17.39; H243 8.15 12.70 17.31; H244 7.38 12.14 18.80; H245 8.46 13.55 18.85; C246 1.99 14.08 20.47; C247 3.02 12.98 20.71; C248 2.50 11.93 21.68; O249 3.39 12.39 19.50; H250 1.05 13.64 20.11; H251 2.36 14.80 19.73; H252 1.77 14.62 21.39; H253 3.91 13.45 21.15; H254 1.59 11.47 21.28; H255 3.25 11.15 21.83; H256 2.26 12.38 22.64; C257 0.28 10.56 18.18; C258 1.43 9.60 17.90; C259 1.75 8.78 19.13; O260 2.57 10.29 17.44; H261 0.05 11.17 17.30; H262 0.56 11.24 19.00; H263 -0.61 10.01 18.48; H264 1.11 8.92 17.10; H265 2.63 8.15 18.98; H266 0.91 8.14 19.40; H267 1.97 9.44 19.98"}, "reactions": [{"sort": "exchange of its OiPr with the face's O–H", "equation": "O–H* + Hf(OiPr)₄ → O–Hf(OiPr)₃* + iPrOH", "outcome": "DFT's search first gave a path at whose start a proton had already moved. DFT drove that back, to a minimum at about -2.49 eV in r²SCAN+rVV10, and the saddle on that way is the one given. The rest of the path has none, and any doubts or notes on a saddle are that part's. The other proposed paths weren't followed again.", "doubts": ["Some of these results are doubtful; see the notes after them."], "values": [{"quantity": "barrier, from the bound molecule to the highest saddle", "eV": {"r²SCAN+rVV10": 0.44, "HSE06-D3(BJ)": 0.45, "optB88-vdW": 0.38, "rev-vdW-DF2": 0.3, "ωB97M-V": 0.62}, "agreement": "The slab's 5 methods with dispersion span 0.32 eV, or 73% of r²SCAN+rVV10's value."}, {"quantity": "energy of the highest saddle, from the reactants apart", "eV": {"r²SCAN+rVV10": -2.37, "HSE06-D3(BJ)": -2.3, "optB88-vdW": -2.44, "rev-vdW-DF2": -2.02, "ωB97M-V": -2.36}, "agreement": "The slab's 5 methods with dispersion agree on the sign, and span 0.42 eV, or 18% of r²SCAN+rVV10's value."}, {"quantity": "reaction energy with all the products on the surface, from the reactants apart", "eV": {"r²SCAN+rVV10": -2.92, "HSE06-D3(BJ)": -2.91, "optB88-vdW": -2.94, "rev-vdW-DF2": -2.41, "ωB97M-V": -3.1}, "agreement": "The slab's 5 methods with dispersion agree on the sign, and span 0.69 eV, or 24% of r²SCAN+rVV10's value."}, {"quantity": "reaction energy with the by-product in the gas, from the reactants apart", "eV": {"r²SCAN+rVV10": -2.13, "HSE06-D3(BJ)": -2.2, "optB88-vdW": -2.1, "rev-vdW-DF2": -1.74, "ωB97M-V": -2.29}, "agreement": "The slab's 5 methods with dispersion agree on the sign, and span 0.55 eV, or 26% of r²SCAN+rVV10's value."}, {"quantity": "desorption energy of the by-product, which includes the surface's relaxation afterwards, with no barrier searched for", "eV": {"r²SCAN+rVV10": 0.79, "HSE06-D3(BJ)": 0.71, "optB88-vdW": 0.84, "rev-vdW-DF2": 0.67, "ωB97M-V": 0.81}, "agreement": "The slab's 5 methods with dispersion agree on the sign, and span 0.17 eV, or 22% of r²SCAN+rVV10's value."}], "states": [{"state": "the saddle", "lengths_Å": {"H203–O205": 1.19, "O141–Hf223": 2.16, "O141–H203": 1.27}, "imaginary_wavenumber_per_cm": 643, "bonded_neighbours_Å": {"O141": "Al175 1.86, Al177 1.95, Hf223 2.16", "H203": "O205 1.19", "O205": "H207 0.99, H203 1.19, Al167 1.79", "Hf223": "O249 1.91, O227 1.92, O238 2.04, O260 2.16, O141 2.16"}, "bader_charges_e": {"O141": -1.53, "H203": 0.63, "O205": -1.41, "Hf223": 2.67}, "gap_eV": {"r²SCAN+rVV10": 4.51, "HSE06-D3(BJ)": 5.57}, "dipole_e_Å": 0.09}, {"state": "the path's end", "is": "a minimum", "energy_eV": -2.92, "lengths_Å": {"H207–O238": 0.98, "Hf223–O141": 2.03, "O205–H207": 1.86, "H203–O205": 0.97, "Hf223–O238": 2.33, "O141–H203": 3.67}, "bonded_neighbours_Å": {"O141": "Al175 1.77, Al177 1.89, Hf223 2.03", "H203": "O205 0.97", "O205": "H203 0.97, Al167 1.81, Hf223 2.35", "H207": "O238 0.98", "Hf223": "O227 1.92, O249 1.95, O141 2.03, O260 2.13, O238 2.33, O205 2.35", "O238": "H207 0.98, C236 1.48, Hf223 2.33"}, "bader_charges_e": {"O141": -1.57, "H203": 0.59, "O205": -1.4, "H207": 0.61, "Hf223": 2.71, "O238": -1.18}, "gap_eV": {"r²SCAN+rVV10": 4.35, "HSE06-D3(BJ)": 5.36}, "dipole_e_Å": 0.01, "other_bonds_since_the_reactants": "O139–Al167, Al177–O260 and O205–Hf223 formed, and O139–Al175 parted"}, {"state": "the surface after the step", "is": "a minimum", "lengths_Å": {"Hf223–O141": 2.03, "H203–O205": 0.97, "O141–H203": 3.68}, "bonded_neighbours_Å": {"O141": "Al175 1.77, Al177 1.88, Hf223 2.03", "H203": "O205 0.97", "O205": "H203 0.97, Al167 1.83, Hf223 2.17", "Hf223": "O227 1.90, O249 1.93, O141 2.03, O260 2.10, O205 2.17"}, "bader_charges_e": {"O141": -1.57, "H203": 0.6, "O205": -1.4, "Hf223": 2.69}, "gap_eV": {"r²SCAN+rVV10": 4.54, "HSE06-D3(BJ)": 5.53}, "band_edges_from_the_vacuum_eV": {"r²SCAN+rVV10": {"highest_filled": -6.42, "lowest_empty": -1.88}, "HSE06-D3(BJ)": {"highest_filled": -7.2, "lowest_empty": -1.66}}, "dipole_e_Å": -0.14, "other_bonds_since_the_reactants": "O139–Al167, Al177–O260 and O205–Hf223 formed, and O139–Al175 parted"}], "vibrations_at_its_top": {"method": "r²SCAN+rVV10, harmonic, with imaginary wavenumbers written as negative", "moving_atoms": "C12H32HfO6", "zero_point_energy_less_the_reactants_eV": 0.01, "wavenumbers_per_cm": [3688, 3385, 3325, 3122, 3108, 3107, 3106, 3104, 3104, 3102, 3102, 3099, 3098, 3097, 3095, 3090, 3090, 3089, 3087, 3027, 3023, 3022, 3019, 3019, 3015, 3012, 3007, 3002, 2995, 2969, 2950, 1702, 1504, 1500, 1497, 1495, 1489, 1487, 1486, 1484, 1482, 1478, 1474, 1473, 1472, 1470, 1469, 1465, 1402, 1400, 1400, 1397, 1388, 1386, 1383, 1381, 1380, 1379, 1370, 1366, 1364, 1363, 1357, 1355, 1344, 1192, 1191, 1186, 1183, 1173, 1161, 1157, 1151, 1149, 1141, 1136, 1128, 1110, 1043, 1008, 978, 969, 940, 939, 937, 937, 933, 928, 926, 922, 914, 863, 860, 846, 836, 826, 784, 701, 673, 620, 597, 593, 562, 554, 552, 489, 484, 459, 456, 441, 429, 422, 404, 402, 389, 379, 320, 314, 306, 299, 287, 281, 262, 256, 251, 237, 236, 225, 220, 216, 215, 194, 180, 167, 154, 131, 127, 119, 106, 99, 97, 86, 82, 70, 63, 57, 53, 46, 37, 35, 24, 17, -577]}, "positions_Å": {"the saddle": "O141 5.49 11.02 15.98; Al167 8.72 9.09 15.51; Al175 4.82 10.20 14.44; Al177 5.51 12.89 15.43; H203 6.58 10.42 16.19; O205 7.47 9.74 16.61; H207 6.90 9.18 17.19; Hf223 5.09 11.20 18.09; C224 1.20 10.69 19.63; C225 2.37 11.64 19.80; C226 3.06 11.50 21.15; O227 3.29 11.43 18.74; H228 0.45 10.88 20.40; H229 1.53 9.66 19.72; H230 0.73 10.83 18.66; H231 2.00 12.67 19.70; H232 3.44 10.49 21.29; H233 2.36 11.72 21.95; H234 3.90 12.19 21.22; C235 4.23 7.89 19.73; C236 5.54 8.25 19.06; C237 6.26 7.02 18.53; O238 5.32 9.17 17.97; H239 3.66 8.78 19.97; H240 4.42 7.35 20.67; H241 3.63 7.24 19.09; H242 6.18 8.76 19.79; H243 7.24 7.24 18.12; H244 5.65 6.55 17.76; H245 6.42 6.30 19.34; C246 7.17 10.82 21.74; C247 7.36 11.57 20.43; C248 8.61 11.12 19.68; O249 6.22 11.38 19.62; H250 7.14 9.75 21.57; H251 6.24 11.13 22.22; H252 8.00 11.03 22.42; H253 7.43 12.64 20.65; H254 8.55 10.06 19.46; H255 8.70 11.67 18.74; H256 9.50 11.31 20.28; C257 7.19 14.73 18.21; C258 5.74 14.40 17.90; C259 4.85 14.45 19.12; O260 5.68 13.10 17.27; H261 7.79 14.70 17.30; H262 7.60 14.01 18.92; H263 7.27 15.73 18.64; H264 5.38 15.12 17.16; H265 3.82 14.18 18.86; H266 4.85 15.45 19.54; H267 5.20 13.76 19.89", "the surface after the step": "O141 5.51 11.05 15.86; Al167 8.62 9.10 15.25; Al175 4.74 10.24 14.48; Al177 5.47 12.88 15.40; H203 7.97 8.83 17.45; O205 7.64 9.41 16.76; Hf223 6.57 11.11 17.58; C224 3.09 10.22 18.23; C225 4.11 10.01 19.33; C226 4.13 8.58 19.85; O227 5.41 10.35 18.88; H228 2.08 10.06 18.60; H229 3.27 9.51 17.41; H230 3.16 11.23 17.82; H231 3.88 10.69 20.16; H232 4.38 7.89 19.03; H233 3.15 8.31 20.25; H234 4.88 8.47 20.63; C246 9.54 11.87 20.51; C247 9.44 11.96 19.00; C248 10.46 11.06 18.31; O249 8.15 11.61 18.59; H250 9.33 10.85 20.84; H251 8.81 12.53 20.98; H252 10.53 12.15 20.86; H253 9.64 12.99 18.68; H254 10.33 10.03 18.63; H255 10.30 11.12 17.23; H256 11.48 11.38 18.54; C257 7.18 14.85 18.30; C258 5.81 14.29 17.96; C259 4.96 14.01 19.19; O260 5.93 13.07 17.20; H261 7.77 14.97 17.39; H262 7.71 14.17 18.97; H263 7.08 15.82 18.78; H264 5.29 15.00 17.31; H265 3.98 13.61 18.90; H266 4.82 14.92 19.77; H267 5.46 13.27 19.83"}, "notes_on_the_results": {"doubts": ["Its top is that of an earlier step, on the one way that DFT traced back from its path's start, and another way might be lower."]}}, {"sort": "scission of its Hf–OiPr bond", "equation": "Hf(OiPr)₄ → Hf(OiPr)₃* + OiPr*", "reacting_bonds": {"where_the_path's_search_began": "with the molecule's Hf brought to an OH bonded to two Al, and its O to an Al atom bonded to five O, across the bond between those", "bonds_to_form": ["Hf223–O141", "O238–Al177"], "bonds_to_break": ["Hf223–O238"], "bonds_free_to_break_or_stay": ["O141–Al177"]}, "outcome": "One saddle was found on the path. At the path's start a proton had already moved. Driven back in DFT, that crossed a saddle at about -2.71 eV in r²SCAN+rVV10, which isn't clearly above the rest of the path.", "doubts": ["Some of these results are doubtful; see the notes after them."], "values": [{"quantity": "barrier, from the bound molecule to the highest saddle", "eV": {"r²SCAN+rVV10": 0.1, "HSE06-D3(BJ)": 0.13, "optB88-vdW": 0.14, "rev-vdW-DF2": 0.16, "ωB97M-V": 0.05}, "agreement": "The slab's 5 methods with dispersion span 0.11 eV, or 110% of r²SCAN+rVV10's value."}, {"quantity": "energy of the highest saddle, from the reactants apart", "eV": {"r²SCAN+rVV10": -2.71, "HSE06-D3(BJ)": -2.63, "optB88-vdW": -2.68, "rev-vdW-DF2": -2.16, "ωB97M-V": -2.93}, "agreement": "The slab's 5 methods with dispersion agree on the sign, and span 0.77 eV, or 28% of r²SCAN+rVV10's value."}, {"quantity": "reaction energy with all the products on the surface, from the reactants apart", "eV": {"r²SCAN+rVV10": -2.99, "HSE06-D3(BJ)": -2.89, "optB88-vdW": -2.92, "rev-vdW-DF2": -2.4, "ωB97M-V": -3.2}, "agreement": "The slab's 5 methods with dispersion agree on the sign, and span 0.80 eV, or 27% of r²SCAN+rVV10's value."}], "states": [{"state": "the saddle", "is": "a saddle", "energy_eV": -2.71, "lengths_Å": {"Hf223–O141": 2.31, "O238–Al177": 1.82, "Hf223–O238": 2.45, "O141–Al177": 1.91}, "angles_deg": {"O238–Hf223–O141": 62, "Al177–O141–Hf223": 94, "Hf223–O238–Al177": 91, "O141–Al177–O238": 82}, "imaginary_wavenumber_per_cm": 40, "bonded_neighbours_Å": {"O141": "H203 0.99, Al175 1.84, Al177 1.91, Hf223 2.31", "Al177": "O238 1.82, O179 1.83, O161 1.86, O141 1.91, O155 1.93, O111 2.34", "Hf223": "O249 1.93, O227 2.02, O260 2.06, O211 2.30, O141 2.31, O238 2.45, O179 2.53", "O238": "C236 1.42, Al177 1.82, Hf223 2.45"}, "bader_charges_e": {"O141": -1.5, "Al177": 2.6, "Hf223": 2.73, "O238": -1.38, "sum over the atoms from the gas": -0.11}, "gap_eV": {"r²SCAN+rVV10": 3.83, "HSE06-D3(BJ)": 4.8}, "dipole_e_Å": -0.18, "other_bonds_since_the_reactants": "O138–H216, O179–Hf223 and O211–Hf223 formed, and O111–Al177 and O158–H216 parted"}, {"state": "the path's end", "is": "a minimum", "energy_eV": -2.99, "lengths_Å": {"Hf223–O141": 2.25, "O238–Al177": 1.74, "Hf223–O238": 3.44, "O141–Al177": 1.93}, "bonded_neighbours_Å": {"O141": "H203 0.99, Al175 1.90, Al177 1.93, Hf223 2.25", "Al177": "O238 1.74, O161 1.85, O179 1.87, O141 1.93, O155 1.96", "Hf223": "O249 1.93, O227 2.05, O260 2.06, O141 2.25, O211 2.35, O122 2.35, O179 2.40", "O238": "C236 1.41, Al177 1.74"}, "bader_charges_e": {"O141": -1.49, "Al177": 2.6, "Hf223": 2.71, "O238": -1.4, "sum over the atoms from the gas": -0.19}, "gap_eV": {"r²SCAN+rVV10": 3.83, "HSE06-D3(BJ)": 4.85}, "dipole_e_Å": -0.25, "other_bonds_since_the_reactants": "O122–Hf223, O138–H216, Al160–O260, O179–Hf223 and O211–Hf223 formed, and O111–Al177 and O158–H216 parted"}], "notes_on_the_results": {"doubts": ["Its top has no imaginary vibration among the atoms that were moved, so it's very flat, or needs more of the face to move.", "By the path's start, O158–H216 parted too. The energies include that.", "At the saddle none of the step's own bonds is clearly forming or breaking: each is either well beyond a bond's length or little changed by the unstable mode, in which O260 moves most. So it's either a very loose saddle or that of another motion on the way, such as a group's turning. Values that rest on it are this path's, and a better path may lie lower."]}}], "rates": {"about": "Rates are by transition-state theory, from each named method's energies on r²SCAN+rVV10's structures, with a value for each temperature. The spread is the range of the methods' logarithms. rev-vdW-DF2 and optB88-vdW are close kin, so their agreement shows little. Gases are ideal, with their translation, rigid rotation, symmetry number and spin. Calculated vibrations are r²SCAN+rVV10's harmonic ones, of the whole molecule and of the surface's light atoms that it engages. A small imaginary one counts as real, and any under 50 cm⁻¹ is raised to that. Estimated vibrations come from a rule of ours, which turns a gas's rigid motions into soft vibrations and is fitted to calculated ones, so their prefactors are only typical ones. On 919 calculated states, most of them outside that fit, it misses the free energy's thermal part by 12% on average (about 13-fold in a rate at 280 °C), and by far more with bulky ligands, so it's shifted to match a like calculated state where there is one. Every site is taken to cover 0.2 nm², to match the calculated one, to ignore its neighbours and to trap each molecule that strikes it while it's empty. Desorption follows from that by detailed balance. “At once” marks a constant over kT/h, about 10¹³ s⁻¹, where this theory fails and no spread is given. A reaction's rate is how fast an unreacted site is converted for good, if that were its only reaction. A product can fall back until its by-product leaves, or until a further step uses it up, which is assumed to take a second. Only the time that a site spends unreacted is counted, so a rate can exceed that step's. The rate includes the wait for a molecule, so it can't exceed the collisions, and methods that all reach that limit may still differ on the barrier. Tunnelling, other conformers and a weakly bound molecule's free gliding are left out, so the spread isn't the whole error. These are single steps on an ideal face, and not rates of growth.", "celsius": [150, 250, 350, 450], "gas_pressure_Pa": 10, "log10_collisions_with_a_site_per_second": [4.1, 4.1, 4.0, 4.0], "the_whole_molecule": {"vibrations": "calculated", "entropy_of_adsorption_J_per_mol_K_at_250_C_and_1_bar": -286, "desorption": {"log10_prefactor_per_second_at_250_C": 22.8, "arrhenius_activation_energy_eV_at_250_C": {"r²SCAN+rVV10": 2.69, "rev-vdW-DF2": 2.2, "optB88-vdW": 2.7, "HSE06-D3(BJ)": 2.64, "ωB97M-V": 2.86}, "log10_rate_constant_per_second": {"r²SCAN+rVV10": [-9.3, -3.1, 1.0, 4.0], "rev-vdW-DF2": [-3.4, 1.6, 5.0, 7.4], "optB88-vdW": [-9.4, -3.2, 0.9, 3.9], "HSE06-D3(BJ)": [-8.6, -2.6, 1.4, 4.4], "ωB97M-V": [-11.3, -4.8, -0.4, 2.8], "spread": [7.9, 6.4, 5.4, 4.6]}}, "log10_share_of_sites_taken_if_it_did_not_react": {"r²SCAN+rVV10": [0.0, 0.0, 0.0, -0.3], "rev-vdW-DF2": [0.0, 0.0, -1.0, -3.4], "optB88-vdW": [0.0, 0.0, 0.0, -0.3], "HSE06-D3(BJ)": [0.0, 0.0, 0.0, -0.5], "ωB97M-V": [0.0, 0.0, 0.0, 0.0], "spread": [0.0, 0.0, 1.0, 3.4]}}, "reactions": [{"equation": "O–H* + Hf(OiPr)₄ → O–Hf(OiPr)₃* + iPrOH", "vibrations": "calculated", "over_its_transition_state_from_the_bound_molecule": {"log10_prefactor_per_second_at_250_C": 12.5, "arrhenius_activation_energy_eV_at_250_C": {"r²SCAN+rVV10": 0.33, "rev-vdW-DF2": 0.19, "optB88-vdW": 0.27, "HSE06-D3(BJ)": 0.35, "ωB97M-V": 0.51}, "log10_rate_constant_per_second": {"r²SCAN+rVV10": [8.6, 9.4, 9.9, 10.2], "rev-vdW-DF2": [10.2, 10.6, 10.9, 11.2], "optB88-vdW": [9.3, 9.9, 10.3, 10.6], "HSE06-D3(BJ)": [8.4, 9.2, 9.7, 10.1], "ωB97M-V": [6.4, 7.6, 8.4, 8.9], "spread": [3.8, 3.0, 2.5, 2.3]}}, "log10_reverse_rate_constant_per_second": {"r²SCAN+rVV10": [7.5, 8.4, 9.0, 9.5], "rev-vdW-DF2": [9.3, 9.9, 10.3, 10.6], "optB88-vdW": [8.1, 8.9, 9.5, 9.9], "HSE06-D3(BJ)": [6.8, 7.8, 8.6, 9.1], "ωB97M-V": [5.2, 6.6, 7.5, 8.2], "spread": [4.1, 3.3, 2.8, 2.4]}, "desorption_of_its_by_product": {"log10_prefactor_per_second_at_250_C": 18.0, "arrhenius_activation_energy_eV_at_250_C": {"r²SCAN+rVV10": 0.67, "rev-vdW-DF2": 0.55, "optB88-vdW": 0.71, "HSE06-D3(BJ)": 0.59, "ωB97M-V": 0.68}, "log10_rate_constant_per_second": {"r²SCAN+rVV10": [10.0, 11.6, 12.6, "at once"], "rev-vdW-DF2": [11.4, 12.7, "at once", "at once"], "optB88-vdW": [9.5, 11.1, 12.2, 13.0], "HSE06-D3(BJ)": [11.0, 12.3, "at once", "at once"], "ωB97M-V": [9.8, 11.4, 12.5, "at once"], "spread": [1.9, 1.6, null, null]}}, "log10_chance_that_a_colliding_molecule_reacts_before_it_leaves": {"r²SCAN+rVV10": [0.0, 0.0, 0.0, 0.0], "rev-vdW-DF2": [0.0, 0.0, 0.0, 0.0], "optB88-vdW": [0.0, 0.0, 0.0, 0.0], "HSE06-D3(BJ)": [0.0, 0.0, 0.0, 0.0], "ωB97M-V": [0.0, 0.0, 0.0, 0.0], "spread": [0.0, 0.0, 0.0, 0.0]}, "log10_rate_per_site_per_second_if_it_were_the_only_reaction": {"r²SCAN+rVV10": [4.1, 4.1, 4.0, 4.0], "rev-vdW-DF2": [4.1, 4.1, 4.0, 4.0], "optB88-vdW": [4.1, 4.1, 4.0, 4.0], "HSE06-D3(BJ)": [4.1, 4.1, 4.0, 4.0], "ωB97M-V": [4.1, 4.1, 4.0, 4.0], "spread": [0.0, 0.0, 0.0, 0.0]}}, {"equation": "Hf(OiPr)₄ → Hf(OiPr)₃* + OiPr*", "note": "By r²SCAN+rVV10 at 150 °C its product mostly falls back, so its rate rests on the assumed further step, and would be higher if that is quicker.", "vibrations": "calculated and estimated", "over_its_transition_state_from_the_bound_molecule": {"log10_prefactor_per_second_at_250_C": 13.1, "log10_rate_constant_per_second": {"r²SCAN+rVV10": [11.4, 11.7, 11.9, 12.1], "rev-vdW-DF2": [10.7, 11.2, 11.5, 11.7], "optB88-vdW": [10.9, 11.3, 11.6, 11.8], "HSE06-D3(BJ)": [11.0, 11.4, 11.7, 11.9], "ωB97M-V": [12.0, 12.2, 12.3, 12.5], "spread": [1.3, 1.0, 0.8, 0.8]}}, "log10_rate_per_site_per_second_if_it_were_the_only_reaction": {"r²SCAN+rVV10": [2.2, 1.8, 1.5, 1.0], "rev-vdW-DF2": [1.0, 0.8, -0.3, -2.8], "optB88-vdW": [1.3, 1.0, 0.9, 0.5], "HSE06-D3(BJ)": [1.6, 1.3, 1.1, 0.4], "ωB97M-V": [2.6, 2.1, 1.8, 1.5], "spread": [1.6, 1.3, 2.1, 4.3]}}]}, "notes_on_the_results": {"doubts": ["One of the face's protons moved to, or well towards, another atom under the bound molecule. The binding includes that, and no barrier to it was searched for."]}, "run_times": ["placing of the adsorbate's starts, by geometry alone: 14 s on 4 vCPUs (Intel Xeon).", "relaxations with a learned potential, and not DFT, 2 runs (267 atoms): 3 to 96 s each on one shared H100.", "anneals by molecular dynamics, and relaxations with a learned potential, and not DFT, 3 runs (255 to 267 atoms): 51 to 103 s each on one shared H100.", "search for poses with the learned potential PET-MAD-S 1.6.0 and D3 (267 atoms): 4,928 s on 16 vCPUs (AMD EPYC).", "r²SCAN+rVV10 relaxation, with the learned potential PET-MAD choosing the steps, 13 runs (222 to 267 atoms): 76 to 609 s each on 16 vCPUs (AMD EPYC, Intel Xeon).", "r²SCAN+rVV10 single point, with a search for lower electronic states, 13 runs (222 to 267 atoms): 118 to 784 s each on 16 vCPUs (AMD EPYC, Intel Xeon).", "r²SCAN+rVV10 relaxation of a molecule in the DFT code, with the learned potential PET-MAD choosing the steps (45 atoms): 133 s on 16 vCPUs (AMD EPYC).", "r²SCAN+rVV10 single point of a molecule in the DFT code, with a search for lower electronic states (45 atoms): 87 s on 16 vCPUs (AMD EPYC).", "search for the step's paths with the learned potential PET-MAD and D3(BJ), 2 runs (267 atoms): 13,064 to 15,474 s each on 32 vCPUs (AMD EPYC).", "first guesses at the step's saddles with the learned potential PET-MAD and D3(BJ), 2 runs (267 atoms): 1,056 to 1,102 s each on 16 vCPUs (Intel Xeon).", "searches for saddles and their ends with a learned potential, and not DFT, 6 runs (267 atoms): 25 to 654 s each on one shared H100.", "turning groups about their bonds, with no energies, 2 runs: 5 to 6 s each on 4 vCPUs (AMD EPYC, Intel Xeon).", "checks of the proposed structures with the learned potential PET-MAD and D3(BJ), 2 runs (267 atoms): 642 to 1,604 s each on 8 vCPUs (Intel Xeon).", "r²SCAN+rVV10 search for saddles and their ends in the DFT code, with the learned potential PET-MAD choosing the steps, 2 runs (267 atoms): 3,439 to 7,515 s each on 32 vCPUs (Intel Xeon).", "rev-vdW-DF2 single point of a molecule in the DFT code, with a search for lower electronic states (45 atoms): 51 s on 16 vCPUs (AMD EPYC).", "optB88-vdW single point of a molecule in the DFT code, with a search for lower electronic states (45 atoms): 54 s on 16 vCPUs (AMD EPYC).", "HSE06-D3(BJ) single point of a molecule in the DFT code, with a search for lower electronic states (45 atoms): 15 s on one H200.", "ωB97M-V single point of a molecule in the DFT code, with a search for lower electronic states (45 atoms): 24 s on one H200.", "rev-vdW-DF2 single point, with a search for lower electronic states, 3 runs (222 to 267 atoms): 118 to 265 s each on 16 vCPUs (AMD EPYC, Intel Xeon).", "optB88-vdW single point, with a search for lower electronic states, 3 runs (222 to 267 atoms): 105 to 180 s each on 16 vCPUs (AMD EPYC).", "HSE06-D3(BJ) single point, with a search for lower electronic states (222 atoms): 18 s on one H200.", "ωB97M-V single point, with a search for lower electronic states (222 atoms): 64 s on one H200.", "rev-vdW-DF2 single points on 3 structures in the DFT code, with a search for lower electronic states, 2 runs (267 atoms): 282 to 1,249 s each on 16 vCPUs (AMD EPYC, Intel Xeon).", "optB88-vdW single points on 3 structures in the DFT code, with a search for lower electronic states, 2 runs (267 atoms): 394 to 829 s each on 16 vCPUs (AMD EPYC, Intel Xeon).", "HSE06-D3(BJ) single points on 3 structures in the DFT code, with a search for lower electronic states, 2 runs (267 atoms): 2,362 to 3,698 s each on 16 vCPUs (AMD EPYC, Intel Xeon).", "a run of the DFT code that needed more memory, 4 runs (255 to 267 atoms): 300 to 995 s each on 16 vCPUs (AMD EPYC, Intel Xeon).", "a run of the DFT code that needed more memory, 2 runs (267 atoms): 1,365 to 11,288 s each on 32 vCPUs (AMD EPYC, Intel Xeon).", "ωB97M-V single points on 3 structures in the DFT code, with a search for lower electronic states (267 atoms): 20,482 s on 60 vCPUs (Intel Xeon).", "r²SCAN+rVV10 relaxation of a molecule in the DFT code, with the learned potential PET-MAD choosing the steps (12 atoms): 105 s on 8 vCPUs (Intel Xeon).", "r²SCAN+rVV10 single point of a molecule in the DFT code, with a search for lower electronic states (12 atoms): 103 s on 8 vCPUs (Intel Xeon).", "rev-vdW-DF2 single point of a molecule in the DFT code, with a search for lower electronic states (12 atoms): 19 s on 8 vCPUs (AMD EPYC).", "optB88-vdW single point of a molecule in the DFT code, with a search for lower electronic states (12 atoms): 19 s on 8 vCPUs (AMD EPYC).", "HSE06-D3(BJ) single point of a molecule in the DFT code, with a search for lower electronic states (12 atoms): 42 s on 8 vCPUs (Intel Xeon).", "ωB97M-V single point of a molecule in the DFT code, with a search for lower electronic states (12 atoms): 56 s on 8 vCPUs (AMD EPYC).", "ωB97M-V single points on 3 structures in the DFT code, with a search for lower electronic states (267 atoms): 11,853 s on 32 vCPUs (Intel Xeon).", "r²SCAN+rVV10 force constants by finite differences in the DFT code, 41 runs (45 to 267 atoms): 467 to 4,285 s each on 16 vCPUs (AMD EPYC, Intel Xeon).", "HSE06-D3(BJ) single point, with a search for lower electronic states, 2 runs (267 atoms): 718 to 1,784 s each on 16 vCPUs (AMD EPYC, Intel Xeon).", "ωB97M-V single point, with a search for lower electronic states (267 atoms): 10,293 s on 32 vCPUs (Intel Xeon).", "r²SCAN+rVV10 force constants by finite differences in the DFT code (12 atoms): 313 s on 8 vCPUs (AMD EPYC).", "r²SCAN+rVV10 search for saddles and their ends in the DFT code, with the learned potential PET-MAD choosing the steps, 3 runs (267 atoms): 1,032 to 4,972 s each on 16 vCPUs (AMD EPYC, Intel Xeon).", "ωB97M-V single point, with a search for lower electronic states (267 atoms): 4,641 s on 60 vCPUs (Intel Xeon)."]}